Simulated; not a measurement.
{"formula": "Sr3Y3ScSe8", "space_group": "R-3m", "property": "band gap", "method": {"name": "HSE06, without phonons or spin–orbit coupling", "program": "dft", "known_error": "In our tests HSE06 closed several narrow gaps, of up to 0.3 eV, and an optical one of 0.75 eV. A zero can also be false where the real crystal has a lower symmetry."}, "notes": ["The calculation keeps the crystal's symmetry, so it could miss a gap that needs orbitals or charges to order, or atoms to pair."], "values": {"band_gap_eV": 0.0}, "structure": {"cell": {"a": 8.215, "c": 21.176}, "sites": [["Sr", "9d", 0.5, 0, 0.5], ["Y", "9e", 0.5, 0, 0], ["Sc", "3a", 0, 0, 0], ["Se", "6c", 0, 0, 0.2561], ["Se", "18h", 0.1622, 0.8378, 0.074]], "relaxed_in": "r²SCAN+rVV10", "starting_structure": "a calculated one from the Alexandria database"}, "ground_state": {"method": "r²SCAN+rVV10", "program": "dft", "energy_above_hull_meV_per_atom": 37, "band_gap_eV": 0.0, "magnetic_order": "none"}, "notes_on_the_results": {"notes": ["The remaining notes are on the crystal's structure and ground state.", "The ground state's Fermi level lies about 0.9 eV above a gap of about 1.7 eV, with 2 electrons between them for every 15 atoms."]}, "run_times": {"this_property": ["HSE06 single point with band energies (15 atoms, 50 k-points, bands at 7 k-points): 95 s on 16 vCPUs (Intel Xeon)."]}}